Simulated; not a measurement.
{"formula": "Ti2FeNi", "space_group": "P4/mmm", "property": "magnetic ground state among collinear orders", "method": {"name": "r²SCAN", "program": "dft", "known_error": "On metals of V to Ni other than oxides and halides in our tests, it told rightly whether a magnet has a net moment or is an antiferromagnet in 82 of 96, made strong magnets' net moments 14% too large on average, and gave moments to 13 of 22 that have no magnetic order. Its competing phases and elements may have used any of our builds. Put on one zero, their energies agreed within 0.13 meV per atom in nine of ten, but about one magnetic run in fifty ended in another state."}, "notes": ["The moments are spins alone, and a site's is that within a sphere whose radius is about 0.4 of its atom's shortest bond.", "Moments that are too large can reverse the polarisation's sign, as they do in iron.", "r²SCAN puts the magnetic metals Cr, Fe and Co too low in energy beside many of their compounds, so one that has been made can seem unstable, most of all where that element is among its competing phases.", "In our tests r²SCAN made most magnetic metals' net moments too large, a few by over half. A weak moment can be several times too large, and even a large one may not be real."], "caution": "Some of these results are doubtful; see the notes after them.", "structure": {"cell": {"a": 3.006, "c": 5.897}, "sites": [["Ti", "2g", 0, 0, 0.2451], ["Fe", "1c", 0.5, 0.5, 0], ["Ni", "1d", 0.5, 0.5, 0.5]], "relaxed_in": "r²SCAN", "starting_structure": "a calculated one from the Alexandria database"}, "values": {"magnetic_order": "ferromagnetic", "kind_of_order_is_decided_in_this_method": false, "net_moment_μB_per_formula_unit": 0.45, "magnetisation_T": 0.098, "site_moments_μB": {"Ti": -0.43, "Fe": 1.63, "Ni": 0.11}, "spin_polarisation_at_fermi_level_percent": -10, "list_of_orders": [{"order": "parallel spins", "energy_meV_per_magnetic_atom": 0}, {"order": "spins opposed in none of the Fe–Fe pairs at 3.00 Å, none at 4.25 Å and half at 5.91 Å", "energy_meV_per_magnetic_atom": 5.8}, {"order": "spins opposed in none of the Fe–Fe pairs at 3.00 Å, none at 4.25 Å and all at 5.91 Å", "energy_meV_per_magnetic_atom": 19.7}, {"order": "spins opposed in half of the Fe–Fe pairs at 3.00 Å, all at 4.25 Å and none at 5.91 Å (1.2 μB on Fe)", "energy_meV_per_magnetic_atom": 92}, {"order": "spins opposed in all of the Fe–Fe pairs at 3.00 Å, none at 4.25 Å and none at 5.91 Å (0.8 μB on Fe)", "energy_meV_per_magnetic_atom": 159}]}, "ground_state": {"method": "r²SCAN", "program": "dft", "energy_above_hull_meV_per_atom": 21}, "notes_on_the_results": {"notes": ["By their coarse meshes of k-points, the list's energies can be several meV off.", "The polarisation is averaged over about 0.1 eV, and is negative since it favours the minority spin.", "The magnetic order is undecided, since the lowest states are too close to rank with confidence. One of them has opposed spins and no net moment, and the values are for another. The opposed moments on Ti are too small to count in the order's name, and over 0.5 μB they would make it ferrimagnetic.", "This is the lowest state found from 14 collinear starts. The list's distances and energies, per Fe, are from rougher runs with fewer k-points, on the structure relaxed from parallel spins. With the two compared states relaxed and with the full k-points, the best other state lies 4.0 meV per Fe higher. The best other state turns over less often than the simplest orders do, as with two layers up and two down, or unevenly, as with one spin in four. Against parallel spins, the lowest of the simplest lies at +19.4 meV per Fe with the full k-points. The list leaves out further states, from +117 up."]}}